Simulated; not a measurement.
{"formula": "Li2O2", "space_group": "C2/m", "property": "large polarons", "method": {"name": "r²SCAN, by Fröhlich's model and Feynman's solution of it, from the band masses, the Born charges and the vibrations at Γ", "program": "dft", "known_error": "In our tests on six simple semiconductors and halides, the electrons' coupling lay within 20% of the value that follows from measurements in five (listed by Devreese, arXiv:cond-mat/0004497) and was half of it in CuCl (whose measured phonon we took from memory), and holes, edges of d or f bands and compounds of Pb, Bi or Po weren't tested."}, "notes": ["Masses are in electron masses, at the polar phonons' energy from each band edge, and α is the Fröhlich coupling. The model leaves out short-range forces, which can trap a carrier whatever its α.", "Here k is in the reciprocal vectors of the cell that is given.", "The remaining notes are on the crystal's structure and ground state.", "The gap in r²SCAN is typically 20 to 30% too narrow, by our tests."], "caution": "The crystal's structure or ground state is in some doubt; see the notes after the results.", "structure": {"cell": {"a": 5.631, "b": 3.473, "c": 3.885, "beta": 112.48}, "sites": [["Li", "4i", 0.2167, 0, 0.2509], ["O", "4i", 0.1133, 0, 0.6837]], "relaxed_in": "r²SCAN", "starting_structure": "a calculated one from the Alexandria database"}, "values": {"electron_frohlich_coupling": 3.63, "electron_polaron_binding_meV": 294, "electron_polaron_mass_m_e": 3.6, "hole_frohlich_coupling": 5.28, "hole_polaron_binding_meV": 437, "hole_polaron_mass_m_e": null, "mean_longitudinal_polar_phonon_meV": 75}, "ground_state": {"method": "r²SCAN", "program": "dft", "energy_above_hull_meV_per_atom": 22, "magnetic_order": "none"}, "notes_on_the_results": {"notes": ["ε∞ is 2.68 and ε₀ is 6.55, and 1/ε∞ − 1/ε₀, as a mean over directions, is 0.215. The longitudinal polar modes that screen most lie between 52 and 86 meV.", "Electrons, at the zone-boundary point k = (0, 0, 0.5): the conductivity mass is 1.1, and α uses ⟨√m⟩² = 1.6. Summed over the polar modes, α is 3.63, and with a mean phonon of 77 meV the length √(ħ/2mω) is 5.6 Å. The polaron is bound by 294 meV, and its mass is 3.6. With the band's anisotropy, the coupling adds to the polaron's mass, to first order, as α = 5.31 would in a round band. By direction and band, the masses run from about 0.43 to 4.5 or more, so one mass stands for them only roughly. So heavy a carrier, with so short a length, may really be a small polaron, which this model doesn't describe.", "Holes, at the zone-boundary point k = (1, 0, 0): the conductivity mass is 2.8, and α uses ⟨√m⟩² = 3.3. Summed over the polar modes, α is 5.28, and with a mean phonon of 76 meV the length √(ħ/2mω) is 3.9 Å. The polaron is bound by 437 meV, and its mass is 20. With the band's anisotropy, the coupling adds to the polaron's mass, to first order, as α = 6.90 would in a round band. By direction and band, the masses run from about 1.3 to 19 or more, so one mass stands for them only roughly. The polaron's mass counts as no value, since at so strong a coupling it rises steeply with any error in α, and the carrier may trap itself. Many carriers would lie further from the edge than the band was followed, so the conductivity mass and the polaron's mass are rough.", "Each band within 0.12 eV of an edge is calculated out to 0.4 Å⁻¹ from it, and interpolated smoothly between the calculated directions. The conductivity mass is from the carriers' mean squared speed in those bands, by Boltzmann's weights. Their kT is set to two fifths of the phonons' energy, so that a parabolic band's current would be carried at that energy.", "For the coupling and the range of masses, a band is taken as a parabola in each direction, which understates α and the polaron's mass where it flattens further out. Where it doesn't reach the phonons' energy, the parabola is fitted where it comes nearest to that, and is rough. In the coupling, a split-off band counts by its Boltzmann factor at 300 K, or is left out if it's over 0.04 eV away and flat in some direction. A polaron's mass is the conductivity mass times the factor that Feynman's whole solution gives for the ellipsoid that best fits its band.", "The remaining notes are on the crystal's structure and ground state.", "The crystal lies 22 meV per atom above another structure of this formula, one from the Materials Project in space group P6_3/mmc."]}, "run_times": {"this_property": ["r²SCAN DFPT Γ-point phonons, permittivity and Born charges with their ground state (4 atoms, 245 k-points, further k-points of its own for the field's response): 15 s on 4 vCPUs (AMD EPYC).", "r²SCAN single point with band energies, 4 runs (4 atoms, 245 k-points): from 4 s (bands at 15 k-points) to 5 s (bands at 98 k-points) on 4 vCPUs (AMD EPYC), summing to 18 s.", "Together these used 2.2 vCPU-minutes."]}}